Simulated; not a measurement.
{"formula": "SrCa2(TeO3)3", "space_group": "P2_1", "property": "elastic stiffness", "method": {"name": "r²SCAN, from the stresses under strains of about 1% with the atoms relaxed, at 0 K", "program": "dft", "known_error": "In our tests of r²SCAN on semiconductors and insulators without moments, the bulk modulus was typically 6% from the measured one (167 crystals), and the shear modulus 4%, mostly too high (57)."}, "notes": ["The constants are the independent ones, in Voigt's notation, with x along a and y in the plane of a and b.", "The first three moduli are a polycrystal's, as Hill's means of Reuss's and Voigt's bounds, and they give the sound speeds and the Debye temperature. The hydrostatic bulk modulus is a single crystal's, in the limit of zero pressure. The minimum conductivity is Cahill's estimate of what vibrations alone would carry in the same solid fully disordered, at high temperature, and isn't the crystal's.", "An elastically stable crystal can still have unstable vibrations.", "The values leave out spin–orbit coupling.", "The remaining notes are on the crystal's structure and ground state.", "The gap in r²SCAN is typically 20 to 30% too narrow, by our tests."], "structure": {"cell": {"a": 8.726, "b": 5.718, "c": 11.349, "beta": 109.95}, "sites": [["Sr", "2a", 0.0057, 0, 0.1392], ["Ca", "2a", 0.0205, 0.9427, 0.6155], ["Ca", "2a", 0.302, 0.9937, 0.9482], ["Te", "2a", 0.2585, 0.4967, 0.1712], ["Te", "2a", 0.3072, 0.9174, 0.4798], ["Te", "2a", 0.3325, 0.4389, 0.7534], ["O", "2a", 0.0773, 0.4323, 0.2172], ["O", "2a", 0.1598, 0.1483, 0.4845], ["O", "2a", 0.1629, 0.2394, 0.7538], ["O", "2a", 0.1714, 0.7312, 0.0522], ["O", "2a", 0.1819, 0.6822, 0.5158], ["O", "2a", 0.2038, 0.2553, 0.0514], ["O", "2a", 0.2358, 0.7094, 0.7911], ["O", "2a", 0.2655, 0.8826, 0.3095], ["O", "2a", 0.4633, 0.3389, 0.9137]], "relaxed_in": "r²SCAN", "starting_structure": "a calculated one from the Materials Project"}, "values": {"bulk_modulus_GPa": 29.2, "shear_modulus_GPa": 18.2, "young_modulus_GPa": 45.3, "poisson_ratio": 0.24, "elastically_stable": true, "elastic_constants_GPa": {"C11": 29.2, "C12": 16.4, "C13": 16.2, "C22": 95.6, "C23": 18.9, "C33": 70.3, "C44": 20.3, "C55": 16.0, "C66": 15.0, "C15": -2.3, "C25": 4.5, "C35": -5.3, "C46": -2.2}, "density_g_per_cm3": 4.33, "hydrostatic_bulk_modulus_GPa": 25.3, "bulk_modulus_bounds_GPa": [25.3, 33.1], "shear_modulus_bounds_GPa": [16.6, 19.8], "universal_anisotropy_index": 1.3, "bulk_over_shear_modulus": 1.6, "young_moduli_along_x_y_z_GPa": [23.6, 82.2, 58.8], "linear_compressibilities_along_x_y_z_per_TPa": [28.6, 3.93, 6.98], "longitudinal_sound_speed_km_per_s": 3.51, "transverse_sound_speed_km_per_s": 2.05, "mean_sound_speed_km_per_s": 2.27, "debye_temperature_K": 260, "minimum_lattice_thermal_conductivity_W_per_m_K": 0.62}, "ground_state": {"method": "r²SCAN", "program": "dft", "energy_above_hull_meV_per_atom": 6, "magnetic_order": "none"}, "run_times": {"this_property": ["r²SCAN relaxation in a fixed cell for the elastic constants, 9 runs (30 atoms, 36 k-points): from 24 s (3 steps) to 77 s (7 steps) on 16 vCPUs (AMD EPYC), summing to 8.4 min."]}}